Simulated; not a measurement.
{"formula": "YbFe6Ge6", "space_group": "P6/mmm", "property": "relaxed structure and formation energy", "method": {"name": "r²SCAN", "program": "dft", "known_error": "On magnetic metals in our tests, it missed measured formation enthalpies by 0.08 eV per atom and volumes by 2% on average."}, "notes": ["A learned potential took the relaxation's first steps, and DFT finished it. No distortion of lower symmetry was looked for, except any that an order of spins or orbitals brings, so the crystal may be unstable against one.", "The values with spin–orbit coupling rest on a further run, with no atom moved and the spins started along c. All the others leave it out.", "The hull is built from a list of measured and predicted phases of these elements, in the same method. Most of those were relaxed by a learned potential and then loosely by DFT, which in a few left the potential's cell as it was.", "In our tests the cohesive energies of 22 transition metals missed by 0.4 eV per atom on average, and a compound carries its elements' errors in proportion.", "The states at the Fermi level are averaged over about 0.1 eV.", "A label such as Ge1 counts that element's sites, in the structure's order.", "The formation energy is relative to fcc Yb, ferromagnetic bcc Fe and diamond Ge.", "r²SCAN binds trivalent Yb too weakly, by about 0.6 eV for each Yb atom beyond its usual error, and divalent YbCl₂ by 0.4, in our tests against measurement. It also puts Yb's filled 4f levels too high, which narrows the gap of a compound of divalent Yb or closes it. r²SCAN puts the magnetic metals Cr, Fe and Co too low in energy beside many of their compounds, so one that has been made can seem unstable, most of all where that element is among its competing phases. In our tests, the formation energies of CoSb, Co₂P, Zr₂Co, HfCo₂, FeGe, FeSi and Cr₃Si lay about 0.1 to 0.2 eV per atom above measured ones, but those of Pt's alloys with Cr or Fe (CrPt₃, FePt, FePt₃ and Fe₃Pt) lay about as far below.", "r²SCAN can give a metal moments that are too large, or that the real one lacks, and can choose the wrong order."], "structure": {"cell": {"a": 5.109, "c": 8.147}, "sites": [["Yb", "1a", 0, 0, 0], ["Fe", "6i", 0.5, 0, 0.2502], ["Ge", "2c", "1/3", "2/3", 0], ["Ge", "2d", "1/3", "2/3", 0.5], ["Ge", "2e", 0, 0, 0.3455]], "relaxed_in": "r²SCAN", "before_relaxation": {"source": "a calculated one from the Materials Project", "space_group": "P6/mmm", "cell": {"a": 5.044, "c": 8.052}, "sites": [["Yb", "1a", 0, 0, 0], ["Fe", "6i", 0.5, 0, 0.2503], ["Ge", "2c", "1/3", "2/3", 0], ["Ge", "2d", "1/3", "2/3", 0.5], ["Ge", "2e", 0, 0, 0.344]]}}, "values": {"formation_energy_eV_per_atom": -0.198, "energy_above_hull_meV_per_atom": 0, "cohesive_energy_eV_per_atom": 4.3, "band_gap_eV": 0.0, "states_at_fermi_level_per_eV_per_atom": 0.26, "unenhanced_sommerfeld_coefficient_mJ_per_K2_per_mol_of_atoms": 0.6, "density_g_per_cm3": 8.51, "volume_Å3_per_atom": 14.16, "magnetic_order": "antiferromagnetic", "kind_of_order_is_decided_in_this_method": true, "net_moment_μB_per_formula_unit": 0.0, "formation_energy_with_spin_orbit_eV_per_atom": -0.202, "band_gap_with_spin_orbit_eV": 0.0, "states_at_fermi_level_with_spin_orbit_per_eV_per_atom": 0.33, "dimensions_of_bonding": 3, "is_polar": false, "nearest_neighbours_Å": {"Fe–Ge": 2.51, "Ge–Ge": 2.52, "Yb–Ge": 2.81}, "neighbours": {"Yb": "8 Ge (2 at 2.81 and 6 at 2.95 Å) and 12 Fe at 3.27 Å", "Fe": "6 Ge (2 at 2.51, 2 at 2.52 and 2 at 2.67 Å), 4 Fe at 2.55 Å and 2 Yb at 3.27 Å", "Ge1": "6 Fe at 2.52 Å, 3 Ge at 2.95 Å and 3 Yb at 2.95 Å", "Ge2": "6 Fe at 2.51 Å and 3 Ge at 2.95 Å", "Ge3": "1 Ge at 2.52 Å, 6 Fe at 2.67 Å and 1 Yb at 2.81 Å"}, "lowest_mixture_of_other_formulas": [{"formula": "Fe3Ge", "space_group": "Pm-3m", "share_of_atoms": 0.615, "formation_energy_eV_per_atom": -0.075, "structure_is_from": "the Materials Project"}, {"formula": "Yb3Ge5", "space_group": "P-62m", "share_of_atoms": 0.205, "formation_energy_eV_per_atom": -0.66, "structure_is_from": "the Materials Project"}, {"formula": "Ge", "share_of_atoms": 0.179}], "energy_above_that_mixture_meV_per_atom": -16}, "measured": ["The measured magnetic order of its Fe atoms is antiferromagnetic, in a collinear A-type pattern, at 10 K, by neutron diffraction, on a single crystal (Yao et al., arXiv:2504.12454, 2025).", "The measured ordered moment of its Fe atoms is about 1.5 μB, below 63 K, by neutron diffraction, on a single crystal (Yao et al., arXiv:2504.12454, 2025).", "The measured Néel temperature of its Fe atoms is about 500 K, by neutron diffraction, on a single crystal (Yao et al., arXiv:2504.12454, 2025).", "The measured direction of the moments of its Fe atoms is along a, at 4 K, by neutron diffraction, on a single crystal (Yao et al., arXiv:2504.12454, 2025).", "A real order can be non-collinear, or repeat over a longer distance than any of the few arrangements that are calculated.", "An ordered moment that is measured by neutrons includes the orbital part, and in an antiferromagnet is lowered by zero-point fluctuations of the spins, while a calculated one is the spin within a sphere."], "notes_on_the_results": {"notes": ["Another structure of this formula, one built by analogy with a form of HoFe₆Ge₆, in space group Cmcm, lies 2 meV per atom below the crystal, which counts as a tie, and has nearly the same volume.", "The relaxed crystal is itself among the listed phases, one from the Materials Project, and the Materials Project or the COD lists a sample in its space group."]}, "run_times": {"relaxation_and_ground_state": ["r²SCAN single point, 5 runs (13 atoms): from 24 s (320 k-points, light settings) to 2.0 min (384 k-points, spin-polarised, light settings) on 4 vCPUs (AMD EPYC), summing to 6.5 min.", "r²SCAN single point, 14 runs (spin-polarised): from 26 s (26 atoms, 192 k-points, light settings) to 3.4 min (26 atoms, 256 k-points, light settings) on 16 vCPUs (AMD EPYC), summing to 24 min.", "r²SCAN relaxation, 2 runs (13 atoms, 320 k-points, spin-polarised, 5 steps): 93 s to 1.8 min each on 16 vCPUs (AMD EPYC).", "r²SCAN relaxation (13 atoms, 320 k-points, spin-polarised, 8 steps): 26 min on 32 vCPUs (AMD EPYC).", "r²SCAN relaxation, with its SCF unconverged (13 atoms, 320 k-points, spin-polarised): 5.9 min on 16 vCPUs (AMD EPYC).", "r²SCAN single point with band energies (13 atoms, 600 k-points, bands at 125 k-points, spin-polarised): 1.7 min on 16 vCPUs (AMD EPYC).", "r²SCAN single point with density of states (13 atoms, 144 k-points, 1,152-point k-mesh for the density of states, spin-polarised): 76 s on 16 vCPUs (AMD EPYC).", "r²SCAN+SOC single point with density of states (13 atoms, 144 k-points, 1,152-point k-mesh for the density of states): 10 min on 16 vCPUs (AMD EPYC).", "Together these used 27 vCPU-hours."]}}